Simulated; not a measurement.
{"formula": "MoRu3", "space_group": "Pmmn", "property": "orbital make-up of the electronic states", "method": {"name": "r²SCAN, with Löwdin's projections of the states", "program": "our DFT code", "known_error": "In our tests on 61 crystals, our DFT code and VASP agreed within 0.05 eV on a centre and 1 point on a share nine times in ten, but another choice of orbitals often changes a share by 10 to 60% of itself, and typically moves a centre by 0.1 eV, or by 0.3 for an early metal's d and 0.7 for a metal's p."}, "notes": ["Our DFT code projects the states on free atoms' orbitals, made orthogonal by Löwdin's method, and our own script averages over energy, so counts and shares are approximate.", "A shell's centre is the mean energy of the middle 80% of its filled states, over all its element's atoms, and its marks are the means around their 10% and 90% points. Its count includes its share of the bonds, so a formally empty shell has one too.", "Energies are from the Fermi level, and states are counted down to −12 eV, or −17 for Mo 4d. A shell may have gaps between its marks, so its centre is a mean and needn't be a level. Weight in a distant band can pull a mark far out, and the centre too.", "Densities of states are of both spins, and are converged to about 5%, except beside narrow peaks and in dips. Those at the Fermi level are averaged over about 0.1 eV, so beside a steep edge they take in its tail.", "The rest of the states lies in shells that aren't named, such as most elements' outer s, or in no orbital, as between the atoms. Most metals' empty p shells aren't projected on, so their neighbours' counts and shares take in part of that weight."], "caution": "The crystal's structure or ground state is in some doubt; see the notes after the results.", "structure": {"origin_choice": 2, "cell": {"a": 4.322, "b": 5.464, "c": 4.737}, "sites": [["Mo", "2a", 0.25, 0.25, 0.1625], ["Ru", "2b", 0.25, 0.75, 0.1688], ["Ru", "4e", 0.25, 0.5008, 0.666]], "relaxed_in": "r²SCAN", "starting_structure": "a calculated one from the Alexandria database"}, "values": {"filled_shells": {"Mo 4d": {"electrons_per_atom": 5.1, "centre_eV": -2.74, "lower_mark_eV": -5.3, "upper_mark_eV": -0.5}, "Ru 4d": {"electrons_per_atom": 7.2, "centre_eV": -2.88, "lower_mark_eV": -5.2, "upper_mark_eV": -0.7}}, "states_at_the_fermi_level_per_eV_per_atom": 0.98, "mean_states_per_eV_per_atom_in_ranges_from_the_fermi_level": {"−1.5 to 0 eV": 1.23, "−0.3 to 0 eV": 1.07, "0 to 0.3 eV": 0.77, "0 to 1.5 eV": 0.73}, "shares_at_the_fermi_level_percent": {"Ru 4d": 73, "Mo 4d": 17, "the rest": 10}, "states_at_the_fermi_level_per_eV_per_atom_of_its_element": {"Mo 4d": 0.69, "Ru 4d": 0.95}}, "ground_state": {"method": "r²SCAN", "program": "our DFT code", "energy_above_hull_meV_per_atom": 15, "magnetic_order": "none"}, "notes_on_the_results": {"notes": ["Within 1.5 eV of the Fermi level the density of states, per eV and atom and averaged over about 0.1 eV, is highest (1.51) at the lower end of that range. Within 1.5 eV of the Fermi level it is lowest (0.51) at +0.40 eV.", "The remaining notes are on the crystal's structure and ground state.", "The crystal lies 15 meV per atom above another structure of this formula, one from the Materials Project in space group P6_3/mmc."]}, "run_times": {"this_property": ["Our DFT code, r²SCAN single point with density of states (8 atoms, 448 k-points, 2,520-point k-mesh for the density of states): 20 s on 16 vCPUs (AMD EPYC)."]}}